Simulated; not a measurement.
{"formula": "Cs2LiTbCl6", "space_group": "Fm-3m", "property": "orbital make-up of the electronic states", "method": {"name": "r²SCAN+rVV10, with Löwdin's projections of the states", "program": "our DFT code", "known_error": "In our tests on 61 crystals, our DFT code and VASP agreed within 0.05 eV on a centre and 1 point on a share nine times in ten, but another choice of orbitals often changes a share by 10 to 60% of itself, and typically moves a centre by 0.1 eV, or by 0.3 for an early metal's d and 0.7 for a metal's p."}, "notes": ["Our DFT code projects the states on free atoms' orbitals, made orthogonal by Löwdin's method, and our own script averages over energy, so counts and shares are approximate.", "A shell's centre is the mean energy of the middle 80% of its filled states, over all its element's atoms, and its marks are the means around their 10% and 90% points. Its count includes its share of the bonds, so a formally empty shell has one too.", "Energies are from the valence-band top, and states are counted down to −17 eV. A shell may have gaps between its marks, so its centre is a mean and needn't be a level. Weight in a distant band can pull a mark far out, and the centre too.", "The shares of the highest filled and the lowest empty state are means over any states that are degenerate with them. Those within 0.3 eV can differ, since a flatter band nearby can outweigh that state.", "The rest of the states lies in shells that aren't named, such as most elements' outer s, or in no orbital, as between the atoms. Most metals' empty p shells aren't projected on, so their neighbours' counts and shares take in part of that weight.", "The empty d shell of Cs isn't projected on, so the other atoms' shares take in part of that weight.", "The d shell of Tb is wide enough to take in part of the neighbours' states, so its weight in the filled states can be too high.", "These states are calculated without spin–orbit coupling, which would split Cs 5p.", "The remaining notes are on the crystal's structure and ground state.", "Tb is calculated as trivalent, with its 4f electrons held in the core, so their moment and levels are left out. Its PAW file is pslibrary's, regenerated with an added f projector that was set by agreement with VASP.", "The gap in r²SCAN+rVV10 is usually too narrow, but the 4f levels that are left out, above all Pr's and Tb's, can really lie inside a wide gap, and make the real one narrower still."], "structure": {"cell": {"a": 10.401}, "sites": [["Cs", "8c", 0.25, 0.25, 0.25], ["Li", "4a", 0, 0, 0], ["Tb", "4b", 0.5, 0.5, 0.5], ["Cl", "24e", 0.2468, 0, 0]], "relaxed_in": "r²SCAN+rVV10", "starting_structure": "a calculated one from the Materials Project"}, "values": {"filled_shells": {"Cs 5p": {"electrons_per_atom": 6.0, "centre_eV": -5.73, "lower_mark_eV": -5.8, "upper_mark_eV": -5.4}, "Tb 5d": {"electrons_per_atom": 1.7, "centre_eV": null, "lower_mark_eV": null, "upper_mark_eV": -1.1}, "Cl 3p": {"electrons_per_atom": 5.6, "centre_eV": -1.08, "lower_mark_eV": -2.2, "upper_mark_eV": -0.3}}, "shares_within_0.3_eV_of_the_valence_band_top_percent": {"Cl 3p": 99, "the rest": 1}, "shares_within_0.3_eV_of_the_conduction_band_bottom_percent": {"Tb 5d": 78, "Cl 3p": 10, "the rest": 12}, "shares_of_the_highest_filled_state_percent": {"Cl 3p": 100}, "shares_of_the_lowest_empty_state_percent": {"Tb 5d": 74, "Cl 3p": 10, "the rest": 16}}, "ground_state": {"method": "r²SCAN+rVV10", "program": "our DFT code", "energy_above_hull_meV_per_atom": 0, "magnetic_order_without_4f_moments": "none"}, "notes_on_the_results": {"notes": ["Part of Tb 5d lies far down, among the s bands, which pull its lower mark down to −13.3 eV, and can pull its centre too, which comes out at −3.35 eV, so neither is given as a value.", "The highest energy at which Cs 5p holds most of the states is −5.63 eV, and the next band begins 2.55 eV above that."]}, "run_times": {"this_property": ["Our DFT code, r²SCAN+rVV10 single point with density of states (10 atoms, 4×4×4 k-mesh, 9×9×9 k-mesh for the density of states): 7 s on 16 vCPUs (AMD EPYC)."]}}